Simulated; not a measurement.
{"formula": "Ba2LaAg2TaO8", "space_group": "P4/mmm", "property": "optical response and colour of a metal", "method": {"name": "r²SCAN", "program": "dft", "known_error": "In our tests on 21 metals, its reflectance near 633 nm missed the measured one by 4 percentage points in the median, but by 19 to 28 in copper, TiN and AuAl₂, and in an earlier test by 38 in VN."}, "notes": ["The spectrum is that of independent particles, without local fields or spin–orbit coupling. The free electrons' damping isn't calculated, but taken as 0.1 eV. The transitions between bands are smeared by 0.1 eV, and their lifetimes, which would smooth peaks and dips, are left out.", "A reflectance is a flat surface's at normal incidence, and the colour is that of its mirror reflection in daylight. They and ε are means over polarisations. The film is free-standing and has that mean ε, and the sunlight is AM1.5G. The sphere is far smaller than the wavelength, and a value for a range is a mean over photon energy. The dip is the lowest clear local minimum from 390 to 750 nm, and its place is only rough.", "r²SCAN misplaces the f levels of La, so the transitions from or to them are unreliable.", "The lowest plasmon is taken as the first energy at which ε₁ rises through zero with an ε₂ under 2, or under 5 if that zero is sharp. The strongest peak of energy loss can lie far higher."], "caution": "The crystal's structure or ground state is in some doubt; see the notes after the results.", "values": {"unscreened_plasma_energy_of_free_electrons_eV": 3.2, "least_unscreened_plasma_energy_over_polarisations_eV": 0.47, "polarisation_of_plasmon_and_onset": "across c", "lowest_plasmon_eV": 1.85, "interband_onset_eV": 1.41, "width_of_clear_window_above_plasmon_eV": 0.0, "reflectance_percent": {"450 nm": 11, "550 nm": 8, "633 nm": 12, "650 nm": 14}, "permittivity_at_633_nm": {"ε1": 1.9, "ε2": 1.2}, "dip_in_reflectance": {"wavelength_nm": 500, "reflectance_percent": 8}, "interband_ε2": {"0.5 eV": 1.1, "0.75 eV": 0.15, "1 eV": 0.01, "1.25 eV": 0.22, "1.5 eV": 1.0, "2 eV": 0.97, "3 eV": 0.6, "5 eV": 2.3}, "colour_CIELAB": {"L*": 36, "a*": 8, "b*": -4, "C*": 9}, "sunlight_absorbed_by_an_opaque_piece_percent": 70, "daylight_through_a_10_nm_film_percent": 90, "width_of_hyperbolic_range_eV": 0.83, "absorption_of_a_small_sphere_in_water_um2_per_um3": {"400 to 700 nm": 7.1, "700 to 1350 nm": 22}, "mean_interband_ε2_from_800_to_2500_nm": 0.36}, "structure": {"cell": {"a": 4.122, "c": 12.162}, "sites": [["Ag", "2g", 0, 0, 0.1348], ["Ba", "2h", 0.5, 0.5, 0.31], ["La", "1c", 0.5, 0.5, 0], ["Ta", "1b", 0, 0, 0.5], ["O", "2e", 0, 0.5, 0.5], ["O", "2g", 0, 0, 0.3413], ["O", "4i", 0, 0.5, 0.1265]], "relaxed_in": "r²SCAN", "starting_structure": "a calculated one from the Open Quantum Materials Database"}, "ground_state": {"method": "r²SCAN", "program": "dft", "energy_above_hull_meV_per_atom": 32, "magnetic_order": "none"}, "notes_on_the_results": {"notes": ["The free electrons' plasma energy is 3.20 eV (3.9 across c and 0.5 along c). The plasmon is given for light polarised across c, where the crystal conducts best. That polarisation's ε₁ first rises through zero at 1.56 eV, but with an ε₂ of 2.0 that is too damped to count as a plasmon. With such a loss a zero counts only if its width is under a fifth of its energy, and this one's width is 0.64 eV. The lowest zero that is sharp, or has little loss, is the plasmon at 1.85 eV. By axis, the lowest plasmons are: 1.85 eV (a zero at 1.56 eV is too damped) across c and none under 8 eV (a zero at 0.14 eV is too damped) along c.", "Up to 8 eV, the mean ε₂ of the transitions between bands has local peaks of 1.2 at 0.4 eV, 2.0 at 1.7 eV and 5.3 at 6.0 eV. For light polarised across c, the ε₂ of the transitions between bands first reaches 1 at 1.41 eV. It is over 1 at the plasmon, so no clear window, in which it would stay under 1, opens there.", "At 633 nm, depending on the polarisation, it reflects 11% across c and 14% along c, a contrast of 3 points.", "Between 0.5 and 5 eV, a small sphere of it in water absorbs with its most prominent peak at 1.24 eV, where its cross-section for each volume is 81 μm² per μm³ and ε is −3.6 + 1.1i for the polarisation that absorbs most. The sphere's plasmon needs ε₁ near −3.5 and a small ε₂.", "From 0.55 eV to 1.38 eV the crystal is hyperbolic: ε₁ is negative for one polarisation and positive for another, and in both larger in size than ε₂. The loss matters least at 0.93 eV, where ε is −12 + 1.9i across c and 4.1 + 0.08i along c. Its lower end is set by the positive ε₁, and just beyond it ε is 2.9 + 2.9i along c. Its upper end is set by the negative ε₁, and just beyond it ε is −1.5 + 1.5i across c.", "The remaining notes are on the crystal's structure and ground state.", "By the formula's charges, there are holes on its Ag or its anions, which r²SCAN may spread too far. So the real crystal may have moments or a gap, as most other salts with such holes do in our calculations."]}, "run_times": {"this_property": ["r²SCAN single point with independent-particle optics (14 atoms, 288 k-points, 157 bands, k·p interpolation between the k-points): 1.7 min on 4 vCPUs (AMD EPYC)."]}}